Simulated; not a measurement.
{"formula": "Ti2W2C3", "space_group": "C2/m", "property": "relaxed structure and formation energy", "method": {"name": "r²SCAN", "program": "our DFT code", "known_error": "On alloys and other crystals with few anions or none in our tests, it missed measured formation enthalpies by 0.05 eV per atom and volumes by 1.5% on average. Its competing phases and elements may have used any of our builds. Put on one zero, their energies agreed within 0.13 meV per atom in nine of ten, but about one magnetic run in fifty ended in another state."}, "notes": ["A learned potential took the relaxation's first steps, and DFT finished it. No distortion of lower symmetry was looked for, except any that an order of spins or orbitals brings, so the crystal may be unstable against one.", "The values with spin–orbit coupling rest on a further run, with no atom moved. All the others leave it out. In our tests on six compounds, our DFT code and VASP differed by 0.01 eV per atom on average in the coupling's effect on the formation energy.", "The hull is built from a list of measured and predicted phases of these elements, in the same method. Most of those were relaxed by a learned potential and then loosely by DFT, which in a few left the potential's cell as it was.", "In our tests the cohesive energies of 22 transition metals missed by 0.4 eV per atom on average, and a compound carries its elements' errors in proportion.", "The states at the Fermi level are averaged over about 0.1 eV.", "A label such as C1 counts that element's sites, in the structure's order.", "The formation energy is relative to ω-Ti (lower in r²SCAN than its usual form), bcc W and graphite.", "Our list of phases has no other structure of this formula, so none was compared."], "values": {"formation_energy_eV_per_atom": -0.58, "energy_above_hull_meV_per_atom": 57, "cohesive_energy_eV_per_atom": 7.46, "band_gap_eV": 0.0, "states_at_fermi_level_per_eV_per_atom": 0.32, "unenhanced_sommerfeld_coefficient_mJ_per_K2_per_mol_of_atoms": 0.76, "density_g_per_cm3": 10.54, "volume_Å3_per_atom": 11.24, "magnetic_order": "none", "formation_energy_with_spin_orbit_eV_per_atom": -0.567, "band_gap_with_spin_orbit_eV": 0.0, "states_at_fermi_level_with_spin_orbit_per_eV_per_atom": 0.33, "dimensions_of_bonding": 3, "is_polar": false, "nearest_neighbours_Å": {"Ti–C": 2.1, "W–C": 2.1}, "neighbours": {"Ti": "5 C (1 at 2.10, 2 at 2.15 and 2 at 2.16 Å), 7 W (3 at 2.98, 2 at 3.04 and 2 at 3.08 Å) and 5 Ti (2 at 3.00, 2 at 3.04 and 1 at 3.08 Å)", "W": "4 C (3 at 2.10 and 1 at 2.17 Å), 7 Ti (3 at 2.98, 2 at 3.04 and 2 at 3.08 Å) and 5 W (2 at 2.98, 2 at 3.04 and 1 at 3.19 Å)", "C1": "2 W at 2.10 Å and 4 Ti at 2.16 Å", "C2": "3 Ti (1 at 2.10 and 2 at 2.15 Å) and 3 W (2 at 2.10 and 1 at 2.17 Å)"}, "lowest_mixture_of_other_formulas": [{"formula": "Ti2WC3", "space_group": "P6_3/mmc", "share_of_atoms": 0.857, "formation_energy_eV_per_atom": -0.743, "structure_is_from": "our own calculations"}, {"formula": "W", "share_of_atoms": 0.143}], "energy_above_that_mixture_meV_per_atom": 57}, "structure": {"cell": {"a": 10.062, "b": 3.038, "c": 5.25, "beta": 101.19}, "sites": [["Ti", "4i", 0.3739, 0, 0.1255], ["W", "4i", 0.1291, 0, 0.3651], ["C", "2a", 0, 0, 0], ["C", "4i", 0.2518, 0, 0.7532]], "relaxed_in": "r²SCAN", "before_relaxation": {"source": "a calculated one, made by putting other elements into a structure from the Materials Project or the Crystallography Open Database and relaxing it with the learned potential PET-OMat", "space_group": "C2/m", "cell": {"a": 10.158, "b": 3.046, "c": 5.264, "beta": 101.18}, "sites": [["Ti", "4i", 0.3743, 0, 0.1251], ["W", "4i", 0.1297, 0, 0.3641], ["C", "2a", 0, 0, 0], ["C", "4i", 0.2513, 0, 0.7521]]}}, "notes_on_the_results": {"notes": ["Through its 5 C, Ti shares edges with 5 Ti and 3 W, and corners with 2 Ti (Ti–C–Ti 180°) and 7 W. Through its 4 C, W shares edges with 3 Ti and 2 W, and corners with 7 Ti and 3 W (W–C–W 93 to 180°).", "The relaxed crystal is itself among the listed phases, one from Alexandria.", "No lower state came from starting with parallel spins."]}, "run_times": {"relaxation_and_ground_state": ["Our DFT code, r²SCAN single point, 5 runs (7 atoms): from 11 s (128 k-points, spin-polarised) to 25 s (1,024 k-points) on 4 vCPUs (Intel Xeon), summing to 80 s.", "Our DFT code, r²SCAN relaxation (7 atoms, 432 k-points, 6 steps): 6 s on 16 vCPUs (Intel Xeon Platinum 8488C).", "Our DFT code, r²SCAN relaxation (7 atoms, 1,024 k-points, 5 steps): 17 s on 4 vCPUs (AMD EPYC 9R45).", "Our DFT code, r²SCAN single point with band energies (7 atoms, 648 k-points, bands at 808 k-points): 62 s on 4 vCPUs (AMD EPYC 7R43).", "Our DFT code, r²SCAN single point with density of states (7 atoms, 270 k-points, 2,160-point k-mesh for the density of states): 13 s on 4 vCPUs (Intel Xeon Platinum 8259CL).", "Our DFT code, r²SCAN+SOC single point with density of states (7 atoms, 270 k-points, 2,160-point k-mesh for the density of states): 90 s on 4 vCPUs (Intel Xeon Platinum 8124M).", "Together these used 19 vCPU-minutes."]}}